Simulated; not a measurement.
{"formula": "YIr2In5", "space_group": "Immm", "property": "relaxed structure and formation energy", "method": {"name": "r²SCAN", "program": "dft", "known_error": "On alloys and other crystals with few anions or none in our tests, it missed measured formation enthalpies by 0.05 eV per atom and volumes by 1.5% on average. Its competing phases and elements may have used any of our builds. Put on one zero, their energies agreed within 0.13 meV per atom in nine of ten, but about one magnetic run in fifty ended in another state."}, "notes": ["The values with spin–orbit coupling rest on a further run, with no atom moved. All the others leave it out.", "The hull is built from a list of measured and predicted phases of these elements, in the same method. Most of those were relaxed by a learned potential and then loosely by DFT, which in a few left the potential's cell as it was.", "In our tests the cohesive energies of 22 transition metals missed by 0.4 eV per atom on average, and a compound carries its elements' errors in proportion.", "The states at the Fermi level are averaged over about 0.1 eV.", "A label such as In1 counts that element's sites, in the structure's order.", "The formation energy is relative to hcp Y (ferromagnetic in r²SCAN, unlike the real metal; the moments lower that metal by about 40 meV per Y atom), fcc Ir and tetragonal In.", "Our list of phases has no other structure of this formula, so none was compared."], "structure": {"cell": {"a": 3.963, "b": 8.584, "c": 10.213}, "sites": [["Y", "2a", 0, 0, 0], ["Ir", "4j", 0.5, 0, 0.2352], ["In", "2d", 0.5, 0, 0.5], ["In", "8l", 0, 0.1967, 0.3467]], "relaxed_in": "r²SCAN", "before_relaxation": {"source": "a guess, made by putting other elements into a known structure and scaling its cell", "space_group": "Immm", "cell": {"a": 4.331, "b": 7.684, "c": 10.545}, "sites": [["Y", "2a", 0, 0, 0], ["Ir", "4j", 0.5, 0, 0.2638], ["In", "2d", 0.5, 0, 0.5], ["In", "8l", 0, 0.1878, 0.3375]]}}, "values": {"formation_energy_eV_per_atom": -0.374, "energy_above_hull_meV_per_atom": 97, "cohesive_energy_eV_per_atom": 4.17, "band_gap_eV": 0.0, "states_at_fermi_level_per_eV_per_atom": 0.36, "unenhanced_sommerfeld_coefficient_mJ_per_K2_per_mol_of_atoms": 0.84, "density_g_per_cm3": 10.01, "volume_Å3_per_atom": 21.71, "magnetic_order": "none", "formation_energy_with_spin_orbit_eV_per_atom": -0.368, "band_gap_with_spin_orbit_eV": 0.0, "states_at_fermi_level_with_spin_orbit_per_eV_per_atom": 0.36, "dimensions_of_bonding": 3, "is_polar": false, "nearest_neighbours_Å": {"Ir–In": 2.7, "Y–Ir": 3.11}, "neighbours": {"Y": "4 Ir at 3.11 Å and 8 In at 3.63 Å", "Ir": "7 In (1 at 2.70, 2 at 2.73 and 4 at 2.84 Å) and 2 Y at 3.11 Å", "In1": "2 Ir at 2.70 Å (180° apart) and 8 In at 3.04 Å", "In2": "3 Ir (1 at 2.73 and 2 at 2.84 Å), 6 In at 2.94 to 3.38 Å and 2 Y at 3.63 Å"}, "shortest_distances_of_other_pairs_Å": {"Y–Y": 3.96, "Ir–Ir": 3.96}, "lowest_mixture_of_other_formulas": [{"formula": "YIrIn2", "space_group": "Cmcm", "share_of_atoms": 0.5, "formation_energy_eV_per_atom": -0.673, "structure_is_by_analogy": true}, {"formula": "IrIn3", "space_group": "Pnma", "share_of_atoms": 0.5, "formation_energy_eV_per_atom": -0.269, "structure_is_from": "the Materials Project"}], "energy_above_that_mixture_meV_per_atom": 97}, "notes_on_the_results": {"notes": ["DFT reaches this structure both by itself and after a learned potential has taken the relaxation's first steps. No distortion of lower symmetry was looked for, except any that an order of spins or orbitals brings, so the crystal may be unstable against one.", "No lower state came from starting with parallel or opposed spins."]}, "run_times": {"relaxation_and_ground_state": ["The learned potential PET-MAD, first guess at the structure, which DFT may not use (8 atoms): 14 s on 4 vCPUs (AMD EPYC).", "r²SCAN single point, 8 runs (8 atoms): from 10 s (72 k-points, spin-polarised) to 24 s (640 k-points) on 4 vCPUs (AMD EPYC), summing to 1.9 min.", "r²SCAN single point, 4 runs (16 atoms, 96 k-points, spin-polarised, light settings): 12 to 16 s each on 16 vCPUs (AMD EPYC), summing to 54 s.", "r²SCAN relaxation, 2 runs (8 atoms): 11 s (288 k-points, 5 steps) and 18 s (640 k-points, 6 steps) on 16 vCPUs (AMD EPYC).", "r²SCAN relaxation, 2 runs (8 atoms, 80 k-points): 8 s (2 steps) and 17 s (7 steps) on 4 vCPUs (AMD EPYC).", "r²SCAN single point with band energies (8 atoms, 288 k-points, bands at 210 k-points): 12 s on 16 vCPUs (AMD EPYC).", "r²SCAN single point with density of states (8 atoms, 135 k-points, 1,080-point k-mesh for the density of states): 11 s on 16 vCPUs (AMD EPYC).", "r²SCAN+SOC single point with density of states (8 atoms, 135 k-points, 1,080-point k-mesh for the density of states): 27 s on 16 vCPUs (AMD EPYC).", "Together these used 46 vCPU-minutes."]}}